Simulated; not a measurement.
{"formula": "Ag3MoCl8", "space_group": "C222", "property": "band gap", "method": {"name": "HSE06, without phonons or spin–orbit coupling", "program": "dft", "known_error": "In our tests HSE06 left no gap in two magnets that are measured to have one of about 1 eV or more."}, "notes": ["The calculation keeps the crystal's symmetry, so it could miss a gap that needs orbitals or charges to order, or atoms to pair.", "Spin–orbit coupling, which is left out, can open a gap in a partly filled 4d or 5d shell.", "An atomic sphere holds only a third to three quarters of a 4d or 5d ion's spin.", "The remaining notes are on the crystal's structure and ground state.", "r²SCAN+U+rVV10 can choose the wrong magnetic order, or give one to a crystal that really has none."], "caution": "Some of these results are doubtful; see the notes after them.", "structure": {"cell": {"a": 7.04, "b": 10.903, "c": 7.537}, "sites": [["Ag", "2a", 0, 0, 0], ["Ag", "4k", 0.25, 0.25, 0.7535], ["Mo", "2d", 0, 0, 0.5], ["Cl", "4g", 0, 0.2247, 0], ["Cl", "4h", 0, 0.2267, 0.5], ["Cl", "8l", 0.2478, -0.0016, 0.7274]], "relaxed_in": "r²SCAN+U+rVV10 (U = 2.7 eV on Mo)", "starting_structure": "a calculated one from the Alexandria database"}, "values": {"band_gap_eV": 0.0, "sizes_of_the_largest_moments_within_atomic_spheres_μB": {"Mo": 1.72, "Ag": 0.27, "Cl": 0.14}}, "ground_state": {"method": "r²SCAN+U+rVV10", "program": "dft", "energy_above_hull_meV_per_atom": 19, "band_gap_eV": 0.0, "magnetic_order": "ferrimagnetic", "kind_of_order_is_decided_in_this_method": false}, "notes_on_the_results": {"notes": ["Neither spin has a gap at the Fermi level in HSE06.", "HSE06's run for the gap ends with other moments than the ground state's: the net moment per formula unit goes from 1.70 to 1.37 μB.", "The remaining notes are on the crystal's structure and ground state.", "The magnetic order is undecided, since the lowest states are too close to rank with confidence.", "The crystal comes out as a metal with its U, which suits insulators: a U favours moments, and an order of charges or orbitals that would open a gap can be missed."]}, "run_times": {"this_property": ["HSE06 single point with band energies (12 atoms, 64 k-points, bands at 7 k-points, spin-polarised): 9.5 min on 16 vCPUs (Intel Xeon).", "HSE06 single point with band energies (12 atoms, 64 k-points, bands at 7 k-points, spin-polarised): 7.3 min on 32 vCPUs (Intel Xeon).", "PBEsol+U single point, 6 runs (12 atoms, 8 k-points, spin-polarised): 6 to 11 s each on 4 vCPUs (Intel Xeon), summing to 53 s.", "PBEsol+U search for the lowest filling of the orbitals (12 atoms, 8 k-points, spin-polarised, light settings): 15 s on 4 vCPUs (Intel Xeon).", "Together these used 6.5 vCPU-hours."]}}